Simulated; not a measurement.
{"step": "N2O* → N2* + O*", "covered_by": "CO*, 10 in the cell, or 9.9 a nm²", "face": "Rh(111)", "about": "Part of a network of reactions for the thermal atomic layer deposition of Rh on itself. The slab was cut from the crystal at rev-vdW-DF2's lattice (a = 3.811 Å), and is 6.6 Å thick, with its lowest 50% of atoms held. In rev-vdW-DF2's tests of this slab with Cl, CO and an adatom, a finer k-mesh than the energies' moved an energy of adsorption by up to 0.01 eV (0.6%), a wider cell (where the site was the same) by 0.04 eV (2.1%), and more held layers by 0.06 eV (3.0%), where the percentages are of those energies' mean size. The clean slab has no moment in rev-vdW-DF2, but r²SCAN+rVV10 has a magnetic state that is 3 meV an atom lower, which isn't used.", "method": "Plane-wave PAW DFT in our DFT code. rev-vdW-DF2 made the structures and vibrations, from starts that learned potentials proposed, and r²SCAN+rVV10, optB88-vdW and RPBE are single points on those structures. optB88-vdW is close kin to rev-vdW-DF2, so their agreement shows little. RPBE has no dispersion, so it binds large fragments too weakly, to the slab and to each other. A star marks what is adsorbed. Energies are electronic, with no zero-point energy unless they say so. PET-MAD ran with D3 dispersion. The slab is Rh64, with its lowest 32 atoms held, in a cell of 1.01 nm² by 25 Å, with a dipole correction. Its k-mesh is 2×2 shifted for structures and 3×3 shifted for energies, which are extrapolated from a Gaussian smearing of 0.2 eV. Each energy had a search for lower electronic states. rev-vdW-DF2's also tested for a magnet, and the other methods have spin only where it found one. In a bond or a structure the slab's atoms are marked (s) and the layer's (l), and z is from the slab's highest atom under the layer alone. Atoms count as bonded within 1.22 times the sum of their covalent radii plus 0.1 Å, and hollows of different stacking aren't told apart. Wavenumbers are with the slab held still, so by the reduced mass the stretch of a bond to one of its atoms is too low, by up to about half where that atom is much the lighter. The layer is held still too, so the stretch of a heavy atom's bond to one of its light atoms can be several times too low. The layer's copies are spectators, and whatever the equation names is added to them. Every structure has that same count, which stay whole on the slab but are arranged anew, and its energy is taken against the layer alone, as its own search arranged it, which needn't be the lowest way. What is added can squeeze the spectators into the rest of a small cell, which can cost more than on a wide face at this coverage. Only a metal atom that is added, bare or in a complex, may bond to spectators, and not if one of its ligands is their like. Any other bond to one counts as another species, and so as another step. Whether such a layer would form, or last at a process's temperature, isn't tested here. Each reactant and product is at its lowest found, in a cell of its own with the whole layer. But N2O* was sought by landing the free molecule, so a lower form may lie behind a barrier. A path may pass through such a form, and the values still count from the given one.", "the_layer_alone_in_rev-vdW-DF2": {"copies_by_their_bonds": {"C to 3 Rh": 6, "C to 2 Rh": 2, "C to 1 Rh": 2}}, "search": "The learned potential PET-MAD began 18 scans and 40 guesses with the bonds half made, tried tops in 80 further arrangements of the spectators, and refined the lowest. DFT tried 2 of its lowest paths, and a lower one may exist. Moves between sites, of the spectators too, are taken to be faster than the step.", "known_errors": ["Against 15 barriers of small molecules on Ru, Rh, Ir and NiAl, derived from measurements (three are those of functionals that match molecular beams, one of them RPBE), the mean absolute error was 0.41 eV (46% of the mean size) in rev-vdW-DF2, 0.50 (55%) in r²SCAN+rVV10, 0.35 (39%) in optB88-vdW and 0.16 (18%) in RPBE. On average rev-vdW-DF2 put the 7 from the gas 0.56 eV (77%) too low, the 5 splittings on the surface 0.29 eV (31%) too low and the 3 recombinations 0.28 eV (22%) too high. In rev-vdW-DF2, 29 differences between them of over 0.2 eV (0.87 on average) were 58% off, and 86% had the right sign. So rev-vdW-DF2 missed our pass mark (0.2 eV and 25%, with differences under 50% off and 85% right in sign). RPBE met it. Trends between faces are barely tested. No measured case had a halogen, a precursor or a large ligand, or was on Mo or a silicide.", "That check is of clean faces. Among spectators only two values were checked, water's binding among O on Ru and CO's barrier to burning among O on Rh (with 0.44 of a layer, against the measured 0.5), and the mean absolute error was 0.18 eV (20% of the mean size) in rev-vdW-DF2, 0.33 (37%) in r²SCAN+rVV10, 0.18 (21%) in optB88-vdW and 0.27 (30%) in RPBE. These are too few for a pass.", "A lower arrangement may exist. A fragment that is no step's reactant has seldom had such a start.", "Of 161 random states and tops on covered faces, a search twice as long from another seed found one lower by over 0.1 eV for 29 (18%), by 1.12 eV at most, and only a higher one for 25. It found one for 1 of the 2 that had none.", "In 14 random cases with no spin in the narrower cells, VASP's r²SCAN+rVV10 gave the saddles' heights over their two ends within 0.008 eV of this program's on average (1.0% of their mean size), and 0.04 eV at worst."], "outcome": "The top is a saddle that was converged on DFT's forces, with a negative curvature along its mode. DFT relaxations from its two sides gave the structures before and after it. Those could stop at 0.05 eV/Å, so either may be a shelf and no true minimum. The saddle's mode hardly changes the reacting N–O distance, so it's mainly another motion, such as a turn, a slide or an approach to the slab.", "top_above_the_reactants_eV": {"covered": {"rev-vdW-DF2": 0.91, "r²SCAN+rVV10": 0.91, "optB88-vdW": 0.86, "RPBE": 1.25, "range": "0.39 eV, 40% of their mean size (0.05 eV without RPBE)"}, "clean": {"rev-vdW-DF2": 0.21, "r²SCAN+rVV10": 0.24, "optB88-vdW": 0.1, "RPBE": 0.17}}, "top_above_the_free_molecule_eV": {"covered": {"rev-vdW-DF2": 0.36, "r²SCAN+rVV10": 0.16, "optB88-vdW": 0.27, "RPBE": 1.66, "range": "1.50 eV, 245% of their mean size (0.20 eV without RPBE)", "signs": "agree"}, "clean": {"rev-vdW-DF2": -0.39, "r²SCAN+rVV10": -0.55, "optB88-vdW": -0.47, "RPBE": 0.39}}, "top_above_the_products_eV": {"covered": {"rev-vdW-DF2": 2.65, "r²SCAN+rVV10": 2.92, "optB88-vdW": 2.74, "RPBE": 2.64, "range": "0.28 eV, 10% of their mean size (0.27 eV without RPBE)"}, "clean": {"rev-vdW-DF2": 2.73, "r²SCAN+rVV10": 2.94, "optB88-vdW": 2.75, "RPBE": 2.74}}, "reaction_energy_eV": {"covered": {"rev-vdW-DF2": -1.74, "r²SCAN+rVV10": -2.01, "optB88-vdW": -1.89, "RPBE": -1.39, "range": "0.62 eV, 35% of their mean size (0.27 eV without RPBE)", "signs": "agree"}, "clean": {"rev-vdW-DF2": -2.52, "r²SCAN+rVV10": -2.7, "optB88-vdW": -2.65, "RPBE": -2.58}}, "rise_of_the_top_from_the_clean_face_eV": {"rev-vdW-DF2": 0.76, "r²SCAN+rVV10": 0.71, "optB88-vdW": 0.74, "RPBE": 1.27, "range": "0.56 eV, 64% of their mean size (0.05 eV without RPBE)", "signs": "agree"}, "entrance": "PET-MAD pressed the molecule through the layer onto the slab and lifted it off in several ways, and DFT relaxed only the highest point of the lowest one or two, with the height of its centre held and springs that keep its bonds from stretching far, which can raise it. A point whose layer then moved by over 0.8 Å is passed over, so the easiest way in may be lower. It lay 4.7 Å from the slab, and at 0.00 eV against the free molecule in rev-vdW-DF2. So no clear barrier over the gas was seen, but the potential may hide one further in.", "rates": {"about": "By transition-state theory, at kT/h over the highest in free energy of the top and the two sides, with no tunnelling, diffusion or count of equivalent paths. Where two fragments meet, a constant is per site, and is to be multiplied by both coverages. The adsorbate's atoms vibrate harmonically on a rigid slab, with imaginary modes and those under 50 cm⁻¹ raised to that, which understates the entropy of what is loosely bound. They leave out the layer's own vibrations and the entropy of its arrangements.", "°C": [200, 300, 400], "forward": {"rev-vdW-DF2_zero_point_change_to_the_top_eV": -0.06, "rev-vdW-DF2_prefactor_over_the_top_at_300_°C_per_s": "8.5e+11", "log10_rate_constant_per_s": {"rev-vdW-DF2": [2.8, 4.4, 5.6], "r²SCAN+rVV10": [2.8, 4.4, 5.5], "optB88-vdW": [3.4, 4.9, 5.9], "RPBE": [-0.8, 1.4, 3.0], "range": [4.2, 3.5, 2.9], "range_without_RPBE": [0.6, 0.5, 0.4]}}, "backward": {"rev-vdW-DF2_zero_point_change_to_the_top_eV": -0.01, "rev-vdW-DF2_prefactor_over_the_top_at_300_°C_per_s": "5.7e+12", "log10_rate_constant_per_s": {"rev-vdW-DF2": [-15.4, -10.5, -7.0], "r²SCAN+rVV10": [-18.3, -12.8, -9.0], "optB88-vdW": [-16.4, -11.3, -7.7], "RPBE": [-15.3, -10.4, -7.0], "range": [3.0, 2.4, 2.0], "range_without_RPBE": [2.9, 2.3, 2.0]}}, "from_the_gas": {"about": "Of an ideal gas that is trapped at every collision, and then either leaves or takes this step, on 15 sites a nm². It assumes a free way to where the path begins, which may be a ready hole in the layer, so the real chance may be orders of magnitude lower.", "collisions_per_site_and_s_at_10_Pa": [12000.0, 11000.0, 10000.0], "log10_chance_per_collision_if_the_way_in_is_free": {"rev-vdW-DF2": [-7.5, -6.8, -6.2], "r²SCAN+rVV10": [-5.4, -5.0, -4.7], "optB88-vdW": [-6.5, -5.9, -5.5], "RPBE": [-21.3, -18.2, -15.9], "range": [15.9, 13.2, 11.2], "range_without_RPBE": [2.1, 1.8, 1.5]}}}, "in_rev-vdW-DF2": {"apart": {"N2O*": "N to 1 Rh", "N2*": "N to 1 Rh", "O*": "O to 3 Rh"}, "along_the_path": {"before": {"eV_against_the_top_on_the_structures_mesh": -0.78, "parting_N2–O3_Å": 1.18, "bonded": "N to 1 Rh"}, "top": {"eV_against_the_top_on_the_structures_mesh": 0.0, "parting_N2–O3_Å": 1.26, "bonded": "N to 1 Rh"}, "after": {"eV_against_the_top_on_the_structures_mesh": -2.64, "parting_N2–O3_Å": 3.48, "bonded": "N to 1 Rh; O to 3 Rh"}}, "at_the_top": {"bonds_to_the_slab_Å": {"N1–Rh(s)": [2.15]}, "own_bonds_Å": {"N1–N2": 1.17, "N2–O3": 1.26}, "bader_charge_e": -0.32, "bader_charges_e": {"N1": -0.12, "N2": 0.24, "O3": -0.45}, "work_function_eV": {"the_layer_alone": 7.07, "with_it": 6.94}, "wavenumbers_cm-1": "170i 115 133 202 254 441 461 1049 1812", "to_the_nearest_spectators_Å": ["N2–O(l) 2.77", "N2–O(l) 2.77", "N1–C(l) 3.19"], "structure_Å": "N1 0.00 0.00 1.97; N2 -0.93 0.54 2.43; O3 -1.97 1.15 2.06; Rh(s) 0.13 -0.07 -0.17; O(l) 0.17 3.08 2.48; O(l) -2.58 -1.68 2.47; C(l) 0.16 -3.13 1.36"}}, "notes": ["In RPBE the reactant lies above the free molecule at this structure, so barriers and rates from that state mean little there."], "run_times": ["a search for a fragment's layers with the learned potential PET-MAD (104 atoms): 1,546 s on 16 vCPUs (AMD EPYC).", "anneals by molecular dynamics, and relaxations with a learned potential, and not DFT (84 atoms): 80 s on one shared H100.", "relaxations with a learned potential, and not DFT (84 atoms): 2 s on one shared H100.", "rev-vdW-DF2 relaxation of a slab in our DFT code, 4 runs (84 atoms): 51 to 101 s each on 16 vCPUs (AMD EPYC).", "rev-vdW-DF2 single point on a slab in our DFT code, with a search for lower electronic states, 3 runs (84 to 87 atoms): 80 to 283 s each on 16 vCPUs (AMD EPYC, Intel Xeon).", "a search for a fragment's poses with the learned potential PET-MAD (67 atoms): 658 s on 16 vCPUs (AMD EPYC).", "a search for a step's saddles with the learned potential PET-MAD, 2 runs (67 to 87 atoms): 852 to 1,923 s each on 16 vCPUs (AMD EPYC).", "a search for a fragment's poses among spectators with the learned potential PET-MAD (87 atoms): 872 s on 16 vCPUs (Intel Xeon).", "rev-vdW-DF2 search for a saddle and its ends in our DFT code, with the learned potential PET-MAD choosing the steps (87 atoms): 817 s on 16 vCPUs (AMD EPYC).", "r²SCAN+rVV10 single point on a slab in our DFT code, with a search for lower electronic states, 2 runs (84 to 87 atoms): 169 to 171 s each on 16 vCPUs (AMD EPYC).", "optB88-vdW single point on a slab in our DFT code, with a search for lower electronic states, 2 runs (84 to 87 atoms): 48 to 91 s each on 16 vCPUs (AMD EPYC).", "RPBE single point on a slab in our DFT code, with a search for lower electronic states, 2 runs (84 to 87 atoms): 43 s each on 16 vCPUs (AMD EPYC).", "rev-vdW-DF2 force constants of an adsorbate by finite differences in our DFT code (87 atoms): 251 s on 16 vCPUs (AMD EPYC)."]}